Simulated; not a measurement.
{"formula": "BSeF", "space_group": "P3m1", "property": "orbital make-up of the electronic states", "method": {"name": "r²SCAN+rVV10, with Löwdin's projections of the states", "program": "our DFT code", "known_error": "In our tests on 61 crystals, our DFT code and VASP agreed within 0.05 eV on a centre and 1 point on a share nine times in ten, but another choice of orbitals often changes a share by 10 to 60% of itself, and typically moves a centre by 0.1 eV, or by 0.3 for an early metal's d and 0.7 for a metal's p."}, "notes": ["Our DFT code projects the states on free atoms' orbitals, made orthogonal by Löwdin's method, and our own script averages over energy, so counts and shares are approximate.", "A shell's centre is the mean energy of the middle 80% of its filled states, over all its element's atoms, and its marks are the means around their 10% and 90% points. Its count includes its share of the bonds, so a formally empty shell has one too.", "What a shell has below the lowest energy that is counted, as in the 2s bands of N, O and F, is left out, so its count can be short.", "Energies are from the valence-band top, and states are counted down to −12 eV. A shell may have gaps between its marks, so its centre is a mean and needn't be a level. Weight in a distant band can pull a mark far out, and the centre too.", "The shares of the highest filled and the lowest empty state are means over any states that are degenerate with them. Those within 0.3 eV can differ, since a flatter band nearby can outweigh that state.", "These states are calculated without spin–orbit coupling, which would split Se 4p.", "The remaining notes are on the crystal's structure and ground state.", "The gap in r²SCAN+rVV10 is typically 20 to 30% too narrow, by our tests."], "caution": "Some of these results are doubtful; see the notes after them.", "structure": {"cell": {"a": 3.276, "c": 5.102}, "sites": [["B", "1a", 0, 0, 0], ["Se", "1b", "1/3", "2/3", 0.1802], ["F", "1a", 0, 0, 0.7373]], "relaxed_in": "r²SCAN+rVV10", "starting_structure": "a calculated one from the Alexandria database"}, "values": {"filled_shells": {"B 2p": {"electrons_per_atom": 1.5, "centre_eV": -4.68, "lower_mark_eV": -7.0, "upper_mark_eV": -1.2}, "Se 4p": {"electrons_per_atom": 4.0, "centre_eV": -2.9, "lower_mark_eV": -6.9, "upper_mark_eV": -1.1}, "F 2p": {"electrons_per_atom": 5.4, "centre_eV": -5.94, "lower_mark_eV": -8.2, "upper_mark_eV": -2.9}}, "shares_within_0.3_eV_of_the_valence_band_top_percent": {"Se 4p": 68, "B 2p": 23, "F 2p": 8, "the rest": 2}, "shares_within_0.3_eV_of_the_conduction_band_bottom_percent": {"Se 4p": 25, "B 2p": 24, "F 2p": 1, "the rest": 50}, "shares_of_the_highest_filled_state_percent": {"Se 4p": 69, "B 2p": 22, "F 2p": 7, "the rest": 1}, "shares_of_the_lowest_empty_state_percent": {"Se 4p": 28, "B 2p": 19, "the rest": 53}}, "ground_state": {"method": "r²SCAN+rVV10", "program": "our DFT code", "energy_above_hull_meV_per_atom": 29, "magnetic_order": "none"}, "notes_on_the_results": {"notes": ["The rest of the states lies in shells that aren't named, such as most elements' outer s, or in no orbital, as between the atoms. At the conduction-band bottom it is so large that the named shells are a poor description."]}, "run_times": {"this_property": ["Our DFT code, r²SCAN+rVV10 single point with density of states (3 atoms, 405 k-points, 4,400-point k-mesh for the density of states): 15 s on 4 vCPUs (AMD EPYC)."]}}